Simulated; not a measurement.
{"formula": "CoRu3As8", "space_group": "P2/m", "property": "Mössbauer parameters", "of": {"nucleus": "99Ru"}, "method": {"name": "r²SCAN", "program": "dft", "known_error": "In our tests its isomer shifts missed 11 measured ones by 0.06 mm/s on average, of a range of 1.9."}, "notes": ["The parameters are for atoms at rest. Velocities are for the γ ray of 89.4 keV. The coupling is eQVzz, for the excited level's tabulated quadrupole moment Q of +231 mb (Stone, IAEA, INDC(NDS)-0833, 2021). A site's number counts its element's sites in the structure's order.", "The isomer shift is against Ru metal, from the density at the nucleus by a straight line that is fitted to the measured shifts of 11 sites. Four of those are complex ions, which we calculated in salts of our own choice. We haven't compared this nucleus's calculated couplings with measured ones.", "Where the asymmetry is near 1, the signs and Vzz's axis say little.", "The remaining notes are on the crystal's structure and ground state.", "r²SCAN puts the magnetic metals Cr, Fe and Co too low in energy beside many of their compounds, so one that has been made can seem unstable, most of all where that element is among its competing phases."], "values": {"sites": {"Ru1": {"isomer_shift_mm_per_s": -0.4, "quadrupole_coupling_mm_per_s": 1.18, "Vzz_1e21_V_per_m2": 15.3, "asymmetry": 0.63, "Vzz_axis": "along b"}, "Ru2": {"isomer_shift_mm_per_s": -0.41, "quadrupole_coupling_mm_per_s": 1.18, "Vzz_1e21_V_per_m2": 15.3, "asymmetry": 0.82, "Vzz_axis": "along b"}}, "mean_isomer_shift_mm_per_s": -0.41}, "structure": {"cell": {"a": 5.358, "b": 3.014, "c": 12.252, "beta": 89.99}, "sites": [["Co", "1a", 0, 0, 0], ["Ru", "1c", 0, 0, 0.5], ["Ru", "2n", 0.4971, 0.5, 0.2458], ["As", "2m", 0.1695, 0, 0.3143], ["As", "2m", 0.1705, 0, 0.8226], ["As", "2n", 0.3138, 0.5, 0.0622], ["As", "2n", 0.3297, 0.5, 0.5681]], "relaxed_in": "r²SCAN", "starting_structure": "a calculated one, made by putting other elements into a structure from the Materials Project or the Crystallography Open Database and relaxing it with the learned potential PET-OMat"}, "ground_state": {"method": "r²SCAN", "program": "dft", "energy_above_hull_meV_per_atom": 14, "magnetic_order": "none"}, "notes_on_the_results": {"notes": ["By Löwdin's projections, Ru1's d orbitals hold 7.42 electrons, and dxy + dx²−y² − (dxz + dyz)/2 − dz² is +0.22, with z along the axis of Vzz; Ru2's d orbitals hold 7.41 electrons, and dxy + dx²−y² − (dxz + dyz)/2 − dz² is +0.22, with z along the axis of Vzz. These counts move charge from anions to cations, so they compare only between sites with like neighbours, and to about 0.03 electron. A positive imbalance makes Vzz more positive, but uneven p orbitals, which aren't counted, often outweigh it."]}, "run_times": {"this_property": ["r²SCAN single point with electric field gradients, 2 runs (12 atoms): 24 s (432 k-points) and 30 s (936 k-points) on 16 vCPUs.", "r²SCAN single point (12 atoms, 432 k-points): 25 s on 16 vCPUs (AMD EPYC).", "Together these used 21 vCPU-minutes."]}}